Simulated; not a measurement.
{"formula": "Rb2MnO3", "space_group": "Cmcm", "property": "altermagnetism and spin splitting", "method": {"name": "r²SCAN+U (U = 1.7 eV on Mn)", "program": "dft", "known_error": "Its classing of a given order agreed with a second analysis for all 137 antiferromagnets in our tests, so it is as sure as the calculated order and structure."}, "notes": ["These values belong to the calculated collinear order, which may well not be the real one, and another order would have others.", "The remaining notes are on the crystal's structure and ground state.", "In our tests on oxides, the gap in r²SCAN with a U missed measured ones by 0.5 eV on average, and was about as often too wide as too narrow.", "r²SCAN+U can choose the wrong magnetic order, or give one to a crystal that really has none."], "values": {"is_altermagnet": false, "largest_spin_moment_within_a_sphere_μB": 2.41}, "structure": {"cell": {"a": 10.313, "b": 7.196, "c": 5.425}, "sites": [["Rb", "8g", 0.1621, 0.1481, 0.25], ["Mn", "4c", 0, 0.5642, 0.25], ["O", "4c", 0, 0.8085, 0.25], ["O", "8e", 0.3799, 0, 0]], "relaxed_in": "r²SCAN+U (U = 1.7 eV on Mn)", "starting_structure": "a calculated one from the Alexandria database"}, "ground_state": {"method": "r²SCAN+U", "program": "dft", "energy_above_hull_meV_per_atom": 39, "magnetic_order": "antiferromagnetic"}, "notes_on_the_results": {"notes": ["In the calculated order, spins are opposed in all of the Mn–Mn pairs at 2.87 Å. The real crystal's pattern can be another.", "It isn't an altermagnet, since an inversion takes one spin's atoms to the other's, which makes the two spins' bands the same at every k-point. None of the orders that were searched is one."]}}